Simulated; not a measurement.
{"formula": "SrGa2B2O7", "space_group": "Cmcm", "property": "surface energy and band edges", "of": {"face": "(0 0 1)", "termination": "half a plane of O, with SrGa2B2O5 at 1.43 Å beneath it as cut"}, "method": {"name": "r²SCAN on a slab", "program": "dft"}, "notes": ["The cut leaves half of one plane on each side, and a face that ends in a whole plane can have very different values.", "The cut breaks 8.2 Sr–O (2.59 to 3.13 Å) and 4.1 Ga–O (1.84 Å) bonds per nm², for the two new faces together.", "The slab is bare and stoichiometric. A learned potential (PET-OMat) chose its cut and starting positions, from which r²SCAN relaxed it, with its middle held.", "The remaining notes are on the crystal's structure and ground state.", "The gap in r²SCAN is typically 20 to 30% too narrow, by our tests."], "caution": "Some of these results are doubtful; see the notes after them.", "structure": {"cell": {"a": 11.71, "b": 8.372, "c": 5.702}, "sites": [["Sr", "4c", 0, 0.1835, 0.25], ["Ga", "8g", 0.2091, 0.9157, 0.25], ["B", "8g", 0.1093, 0.5961, 0.25], ["O", "4c", 0, 0.6624, 0.25], ["O", "8e", 0.1298, 0, 0], ["O", "8g", 0.1303, 0.4353, 0.25], ["O", "8g", 0.1996, 0.6965, 0.25]], "relaxed_in": "r²SCAN", "starting_structure": "a measured one from the Crystallography Open Database", "slab": {"atoms": 144, "thickness_A": 17.1, "surface_cell": {"a": 7.2, "b": 13.86, "gamma": 100.6}}}, "values": {"surface_energy_J_per_m2": null, "ionisation_energy_eV": null, "electron_affinity_eV": null}, "ground_state": {"method": "r²SCAN", "program": "dft", "energy_above_hull_meV_per_atom": 5, "magnetic_order": "none"}, "notes_on_the_results": {"notes": ["More than 3.5 Å below the face, neighbouring atoms move 0.5 Å against each other as the slab relaxes, so it may no longer be a piece of this crystal. So its figures are unreliable, and none is given as a value."], "on_the_method": {"known_error": "None applies, since it gives no value."}}, "run_times": {"this_property": ["The learned potential PET-OMat, first guess at the structure, which DFT may not use (24 atoms): 8 s on 4 vCPUs (Intel Xeon).", "The learned potential PET-OMat, screening and relaxations of candidate slabs, 3 runs (at most 128 atoms): from 2.8 min (1 face) to 13 min (13 faces) on 16 vCPUs, summing to 20 min.", "r²SCAN relaxation in a fixed cell, 5 runs (6 k-points, cell with vacuum): from 52 s (96 atoms, 6 steps) to 2.7 min (144 atoms, 12 steps) on 16 vCPUs (AMD EPYC), summing to 8.7 min.", "r²SCAN relaxation in a fixed cell (72 atoms, 6 k-points, cell with vacuum, 7 steps): 4 s on one H100 GPU.", "r²SCAN single point, 8 runs (cell with vacuum): from 17 s (72 atoms, 9 k-points) to 94 s (144 atoms, 8 k-points) on 16 vCPUs (AMD EPYC), summing to 6.1 min.", "r²SCAN single point, 3 runs: from 24 s (48 atoms, 30 k-points) to 42 s (48 atoms, 32 k-points) on 4 vCPUs (Intel Xeon), summing to 91 s.", "r²SCAN single point with band energies, 3 runs (cell with vacuum): from 2.4 min (120 atoms, 9 k-points, bands at 17 k-points) to 3.5 min (144 atoms, 8 k-points, bands at 18 k-points) on 16 vCPUs (AMD EPYC), summing to 8.4 min.", "r²SCAN single point with band energies (24 atoms, 36 k-points, bands at 1 k-point): 11 s on 4 vCPUs (AMD EPYC).", "HSE06 single point (24 atoms, 36 k-points): 29 s on 16 vCPUs (AMD EPYC).", "HSE06 single point (96 atoms, 3 k-points, cell with vacuum): 24 min on 32 vCPUs (AMD EPYC).", "HSE06 single point (72 atoms, 4 k-points, cell with vacuum): 99 min on 16 vCPUs (AMD EPYC).", "Together these used 51 vCPU-hours and 4 s of an H100.", "These runs were for 3 cuts of its faces together."]}}